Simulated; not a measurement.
{"formula": "Sc2PdSi3", "space_group": "Fmmm", "property": "Bader charges", "method": {"name": "r²SCAN, with Bader's analysis of the density", "program": "our DFT code", "known_error": "In our tests on over 100 crystals, our DFT code's and VASP's mean charges of an element differed by 0.01 e in the median, and by about 0.3 e at most, in perchlorates, where our DFT code's match a calculation with all the electrons."}, "notes": ["Sites are numbered by element in the order of the structure's list, and are given only where an element's atoms differ by 0.05 e or more.", "A Bader charge is not an oxidation state: in a salt it's usually smaller, and in an alloy it also counts how the atoms share the space.", "Our own script averages the atoms' charges, and gives any maximum of the density on a bond between two like atoms of a non-metal or metalloid to those atoms.", "Electrons between the atoms, as in an electride, count as an atom's unless the density has a maximum there."], "values": {"mean_charges_e": {"Sc": 1.6, "Pd": -1.56, "Si": -0.55}, "charges_of_unlike_sites_e": {"Sc1": 1.63, "Sc2": 1.58}, "mean_basin_volumes_Å3": {"Sc": 11.4, "Pd": 23.1, "Si": 19.2}}, "structure": {"cell": {"a": 7.509, "b": 7.97, "c": 13.823}, "sites": [["Sc", "8f", 0.25, 0.25, 0.25], ["Sc", "8g", 0.2439, 0, 0], ["Pd", "8i", 0, 0, 0.3326], ["Si", "8i", 0, 0, 0.1652], ["Si", "16m", 0, 0.2503, 0.0829]], "relaxed_in": "r²SCAN", "starting_structure": "a calculated one from the Alexandria database"}, "ground_state": {"method": "r²SCAN", "program": "our DFT code", "energy_above_hull_meV_per_atom": 40, "magnetic_order": "none"}, "run_times": {"this_property": ["Our DFT code, r²SCAN single point with Bader charges (12 atoms, 512 k-points): 13 s on 16 vCPUs (AMD EPYC)."]}}